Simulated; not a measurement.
{"formula": "K2Cr2PuS6", "space_group": "C2/m", "property": "magnetic ground state among collinear orders", "method": {"name": "r²SCAN", "program": "dft", "known_error": "On compounds of Ce, Yb and the actinides in our tests, it told rightly whether a magnet has a net moment or is an antiferromagnet in 29 of 41, and gave moments to 30 of 43 that have no magnetic order."}, "notes": ["The moments are spins alone, and a site's is that within a sphere whose radius is about 0.4 of its atom's shortest bond.", "A label such as S1 counts that element's sites, in the structure's order.", "The values with spin–orbit coupling rest on a further run, with no atom moved and the spins started along c. All the others leave it out. A small change in an actinide's spin doesn't show that the coupling matters little.", "A partly filled 5f shell has several states in r²SCAN, and a calculation can end in one that is up to 0.1 eV per atom above the lowest, with another gap and another ranking of the magnetic orders.", "The moments on plutonium are the spins alone, without the orbital moment, which opposes the spin and is usually as large or larger. The real moments on plutonium, and their order, may be quite different, or they may vanish. With five 5f electrons plutonium's real moment is about 1 μB at most, and with six it is zero, so a larger spin here doesn't mean a larger real moment.", "r²SCAN puts the filled 5f levels of plutonium too high and the empty ones too low, so the real gap may be much wider than r²SCAN's."], "caution": "Some of these results are doubtful; see the notes after them.", "values": {"magnetic_order": "ferromagnetic", "kind_of_order_is_decided_in_this_method": false, "net_moment_μB_per_formula_unit": 10.0, "magnetisation_T": 0.45, "site_moments_μB": {"Cr": 2.77, "Pu": 4.24, "S1": -0.11, "S2": -0.11}, "with_spin_orbit": {"sizes_of_spin_moments_μB": {"Cr": 2.78, "Pu": 3.97}, "net_spin_moment_μB_per_formula_unit": 9.84}, "without_it_on_the_same_k_points": {"sizes_of_spin_moments_μB": {"Cr": 2.77, "Pu": 4.24}, "net_spin_moment_μB_per_formula_unit": 10.0}, "list_of_orders": [{"order": "parallel spins", "energy_meV_per_magnetic_atom": 0}, {"order": "spins opposed in none of the Cr–Pu pairs at 3.64 Å, none of the Cr–Cr pairs at 3.66 Å and all at 7.74 Å", "energy_meV_per_magnetic_atom": 0.1}, {"order": "spins opposed in half of the Cr–Pu pairs at 3.64 Å, half of the Cr–Cr pairs at 3.66 Å and none at 7.74 Å", "energy_meV_per_magnetic_atom": 26}, {"order": "spins opposed in all of the Cr–Pu pairs at 3.64 Å, none of the Cr–Cr pairs at 3.66 Å and all at 7.74 Å", "energy_meV_per_magnetic_atom": 49}, {"order": "Cr opposed to Pu (spins opposed in all of the Cr–Pu pairs at 3.64 Å, none of the Cr–Cr pairs at 3.66 Å and none at 7.74 Å)", "energy_meV_per_magnetic_atom": 49}]}, "structure": {"cell": {"a": 6.267, "b": 11.203, "c": 7.739, "beta": 105.43}, "sites": [["K", "4g", 0, 0.1616, 0], ["Cr", "4h", 0, 0.3344, 0.5], ["Pu", "2c", 0, 0, 0.5], ["S", "4i", 0.3039, 0, 0.3128], ["S", "8j", 0.2357, 0.1821, 0.6807]], "relaxed_in": "r²SCAN", "starting_structure": "a calculated one from the Alexandria database"}, "ground_state": {"method": "r²SCAN", "program": "dft", "energy_above_hull_meV_per_atom": 10}, "notes_on_the_results": {"notes": ["By their coarse meshes of k-points, the list's energies can be several meV off.", "The magnetic order is undecided, since the lowest states are too close to rank with confidence. One of them has opposed spins and no net moment, and the values are for another.", "This is the lowest state found from 16 collinear starts. The list's distances and energies, per Cr or Pu atom, are from rougher runs with fewer k-points, on the structure relaxed from parallel spins. With the full k-points, and relaxed only where that promised a gain, the best other state lies 0.1 meV per Cr or Pu atom higher. The list leaves out further states, from +26 up."]}}